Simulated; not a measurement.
{"formula": "EuCuTeF", "space_group": "P4/nmm", "property": "effective masses", "method": {"name": "r²SCAN without spin–orbit coupling or phonons, as the bare bands' conductivity masses, averaged over each edge's carriers at 300 K", "program": "The DFT code and BoltzTraP2 26.3.1", "known_error": "We have no test on magnets or on bands as narrow as its holes', whose masses depend strongly on the functional, and whose real carriers often hop as small polarons."}, "notes": ["A carrier's mass is the harmonic mean over directions.", "The distance to the next band is the least at one k-point, among the states within 0.1 eV of the edge.", "A density-of-states mass is that of one band with both spins which would hold as many carriers.", "Spin–orbit coupling on its heavy atoms can change the masses markedly.", "The moments are held in their order, which a real crystal may have lost at 300 K. Another order, even of nearly the same energy, can halve or double a heavy mass.", "Values are capped at 50 mₑ. A heavier mass is only rough, and the interpolation's noise can make it far too light.", "r²SCAN puts europium's filled 4f states too high, so the holes here may be theirs where a real crystal's aren't.", "Coordinates of k are in the reciprocal axes of the conventional cell.", "The remaining notes are on the crystal's structure and ground state.", "r²SCAN can make the volume of a compound of divalent Eu 5% too small.", "r²SCAN puts europium's filled 4f states too high, so the real gap may be much wider than r²SCAN's.", "With spin–orbit coupling a gap in r²SCAN is usually too narrow, so it needn't be nearer the real one than the gap without.", "r²SCAN can choose the wrong magnetic order, or give one to a crystal that really has none."], "caution": "Some of these results are doubtful; see the notes after them.", "values": {"electron_mass_mₑ": 0.43, "electron_masses_by_direction_mₑ": {"in the ab plane": 0.32, "along c": 1.4}, "electron_density_of_states_mass_mₑ": 0.37, "effective_density_of_conduction_states_at_300_K_per_cm3": 5.6e+18, "conduction_bottom_at": "Γ", "distance_to_the_next_conduction_band_of_its_spin_eV": 0.28, "distance_to_the_conduction_bottom_of_the_other_spin_eV": 0.04, "hole_mass_mₑ": "over 50", "hole_masses_by_direction_mₑ": {"in the ab plane": "over 50", "along c": "over 50"}, "hole_density_of_states_mass_mₑ": 38, "effective_density_of_valence_states_at_300_K_per_cm3": 5.8e+21, "valence_top_at": "near k = (0.29, 0, 0.5)", "distance_to_the_next_valence_band_of_its_spin_eV": 0.0, "distance_to_the_valence_top_of_the_other_spin_eV": 0.88}, "structure": {"origin_choice": 2, "cell": {"a": 4.205, "c": 9.148}, "sites": [["Eu", "2c", 0.25, 0.25, 0.3493], ["Cu", "2a", 0.75, 0.25, 0], ["Te", "2c", 0.25, 0.25, 0.8232], ["F", "2b", 0.75, 0.25, 0.5]], "relaxed_in": "r²SCAN", "starting_structure": "a calculated one from the Materials Project"}, "ground_state": {"method": "r²SCAN", "program": "dft", "energy_above_hull_meV_per_atom": 37, "magnetic_order": "ferromagnetic", "kind_of_order_is_decided_in_this_method": false}, "notes_on_the_results": {"notes": ["The valence band comes within 0.02 eV of its top at Γ too.", "Holes, whose edge lies at a point near k = (0.29, 0, 0.5): 70 mₑ in the ab plane and 130 along c, with a harmonic mean of 83. Their band comes within 0.02 eV of that edge at Γ, where the gap counts as direct. Their density-of-states mass, that of one band with both spins which would hold as many carriers as all their valleys do, is 37.7 mₑ. At the edge's own wavevector, the next band of its spin lies 0.05 eV lower. Among the states within 0.1 eV of the edge, that vertical distance falls to zero. The other spin's edge lies about 0.88 eV lower.", "The gap of these bands, 0.88 eV, is well under HSE06's, 2.24, so their edges may be other states than the real ones, or have other shapes.", "A check of the slopes at some points suggests that the interpolation makes the holes about 9% too heavy.", "The remaining notes are on the crystal's structure and ground state.", "Going by its formulas, the lowest mixture of competing phases holds more trivalent Eu than the crystal does. r²SCAN binds that ion too weakly, and so puts the crystal too low against that mixture.", "The magnetic order is undecided, since the lowest states are too close to rank with confidence.", "The gap depends on the order: in r²SCAN and on the same k-points, another state, with opposed spins and no net moment, has a gap that is 0.06 eV wider."]}, "run_times": {"this_property": ["r²SCAN single point with band energies, 2 runs (8 atoms, 256 k-points, spin-polarised): 19 s (bands at 1 k-point) and 25 s (bands at 40 k-points) on 4 vCPUs (AMD EPYC).", "r²SCAN single point with band energies, 5 runs (8 atoms, 256 k-points, spin-polarised): from 15 s (bands at 93 k-points) to 29 s (bands at 320 k-points) on 16 vCPUs (AMD EPYC), summing to 96 s.", "BoltzTraP2, band interpolation and Boltzmann transport (8 atoms, 17 bands, 305 irreducible k-points): 18 s on 4 vCPUs (AMD EPYC).", "Together these used 30 vCPU-minutes."]}}